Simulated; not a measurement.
{"formula": "BaMgRhGa2", "space_group": "P4/mmm", "property": "orbital make-up of the electronic states", "method": {"name": "r²SCAN, with Löwdin's projections of the states", "program": "our DFT code", "known_error": "In our tests on 61 crystals, our DFT code and VASP agreed within 0.05 eV on a centre and 1 point on a share nine times in ten, but another choice of orbitals often changes a share by 10 to 60% of itself, and typically moves a centre by 0.1 eV, or by 0.3 for an early metal's d and 0.7 for a metal's p."}, "notes": ["Our DFT code projects the states on free atoms' orbitals, made orthogonal by Löwdin's method, and our own script averages over energy, so counts and shares are approximate.", "A shell's centre is the mean energy of the middle 80% of its filled states, over all its element's atoms, and its marks are the means around their 10% and 90% points. Its count includes its share of the bonds, so a formally empty shell has one too.", "Energies are from the Fermi level, and states are counted down to −12 eV, or −17 for Ba 5p, Ga 4s and Ga 4p. A shell may have gaps between its marks, so its centre is a mean and needn't be a level. Weight in a distant band can pull a mark far out, and the centre too.", "Densities of states are of both spins, and are converged to about 5%, except beside narrow peaks and in dips. Those at the Fermi level are averaged over about 0.1 eV, so beside a steep edge they take in its tail.", "The rest of the states lies in shells that aren't named, such as most elements' outer s, or in no orbital, as between the atoms. Most metals' empty p shells aren't projected on, so their neighbours' counts and shares take in part of that weight.", "The empty d shell of Ba is projected on for the shares, and not for the counts.", "The d shell of Ba is wide enough to take in part of the neighbours' states, so its weight at the Fermi level can be too high.", "These states are calculated without spin–orbit coupling, which would split Ba 5p."], "caution": "The crystal's structure or ground state is in some doubt; see the notes after the results.", "structure": {"cell": {"a": 4.853, "c": 4.994}, "sites": [["Ba", "1a", 0, 0, 0], ["Mg", "1c", 0.5, 0.5, 0], ["Rh", "1d", 0.5, 0.5, 0.5], ["Ga", "2e", 0, 0.5, 0.5]], "relaxed_in": "r²SCAN", "starting_structure": "a calculated one from the Alexandria database"}, "values": {"filled_shells": {"Ba 5p": {"electrons_per_atom": 5.9, "centre_eV": -14.05, "lower_mark_eV": -14.2, "upper_mark_eV": -13.6}, "Rh 4d": {"electrons_per_atom": 8.5, "centre_eV": -3.16, "lower_mark_eV": -4.3, "upper_mark_eV": -2.2}, "Ga 4s": {"electrons_per_atom": 1.4, "centre_eV": -6.37, "lower_mark_eV": -7.8, "upper_mark_eV": -3.8}, "Ga 4p": {"electrons_per_atom": 2.4, "centre_eV": -2.47, "lower_mark_eV": -6.1, "upper_mark_eV": -0.5}}, "states_at_the_fermi_level_per_eV_per_atom": 0.52, "mean_states_per_eV_per_atom_in_ranges_from_the_fermi_level": {"−1.5 to 0 eV": 0.38, "−0.3 to 0 eV": 0.43, "0 to 0.3 eV": 0.46, "0 to 1.5 eV": 0.45}, "shares_at_the_fermi_level_percent": {"Ba 5d": 44, "Ga 4p": 28, "Rh 4d": 20, "Ga 4s": 1, "the rest": 7}, "states_at_the_fermi_level_per_eV_per_atom_of_its_element": {"Ba 5d": 1.13, "Rh 4d": 0.52, "Ga 4s": 0.019, "Ga 4p": 0.36}}, "ground_state": {"method": "r²SCAN", "program": "our DFT code", "energy_above_hull_meV_per_atom": 45, "magnetic_order": "ferromagnetic"}, "notes_on_the_results": {"notes": ["Within 1.5 eV of the Fermi level the density of states, per eV and atom and averaged over about 0.1 eV, is highest (0.61) at +1.15 eV. Within 1.5 eV of the Fermi level it is lowest (0.24) at −0.70 eV.", "The remaining notes are on the crystal's structure and ground state.", "DFT often gives a metal weak moments that the real one lacks, so this one's may not be real."]}, "run_times": {"this_property": ["Our DFT code, r²SCAN single point with density of states, 6 runs (5 atoms, 2,548-point k-mesh for the density of states, spin-polarised): from 21 s (448 k-points) to 34 s (11×11×11 k-mesh) on 16 vCPUs (AMD EPYC), summing to 2.7 min.", "Of these, the runs added for the analysis of the shells (methods run: r²SCAN) used 21 vCPU-minutes.", "Of these, the runs added for the analysis of the Fermi level (methods run: r²SCAN) used 22 vCPU-minutes.", "A calculation may also rest on runs that weren't added for it."]}}